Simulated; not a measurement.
{"film": "amorphous InGaZnO₄", "defect": "one added H", "method": "Plane-wave PAW DFT in VASP 6.6.1, with the potentials In_d, Ga_d_GW, Zn, O and H, at 450 eV, in a periodic amorphous cell of about 72 metal atoms, made self-consistent at the one k-point (¼, ¼, ¼). Each run begins with a rough one in PBEsol, which in a charged cell gives a BRMIX warning, as it starts from neutral atoms. Every run is a single point at a structure that r²SCAN relaxed in our DFT code, in a cell that a learned potential had quenched. A defect's structure is a minimum from a search about one site. It needn't be the lowest there, nor its charge the stable one. The cell has one defect for about 100 O, and a uniform background cancels any charge. Its O are matched to the perfect film's by the least movement, which also names any vacant site, and a distance from the defect is from the nearest of that site and its H. r²SCAN and LAK are meta-GGAs, and HSE06 is a screened hybrid. A quadrupole coupling, as NMR sees it, is C_Q = eQV_zz/h, where V_zz is the largest principal value in size of the electric field gradient at the nucleus, with the atoms at rest and no spin. η is that tensor's asymmetry, from 0 to 1, and near 1 the sign of C_Q means little. Q is 2.85783 for ²H, −25.58 for ¹⁷O, 772 for ¹¹⁵In, 107 for ⁷¹Ga and 122 for ⁶⁷Zn, in mb (Pyykkö, Mol. Phys. 116, 1328, 2018), the last good to 8%. The cores are frozen, so their polarisation is left out. The atoms described are any H, any hydroxyl's O, the nearest metal to any H on metal and, where electrons are trapped, the nearby metal or pair of metals whose spheres gain most s electrons in r²SCAN. Beside an H, those must also match the metals that hold the electrons in our DFT code. If that leaves no O or no metal, the most changed one is added, which is that within 4 Å whose 1s level the defect moves most, up or down. In, Ga and Zn count as bonded to O within 2.65, 2.35 and 2.5 Å, and to H within 2.45, 2.2 and 2.25, and H to O within 1.3.", "film's_making": "The film is modelled by 8 cubic, periodic and stoichiometric cells of 168 atoms, with no surface and no hydrogen of their own. A learned potential cooled each from a melt, at 10 K/ps from 1,900 to 700 K, at no pressure. r²SCAN relaxed the cells to zero pressure, though a cube keeps a shear stress of about 1 GPa, and aged them: it put a vacancy (neutral, and +2) or a proton at each O, or a hydride beside each metal atom, relaxed, undid that and relaxed again, and kept any form that was over 0.04 eV lower with no O–O or metal–metal bond. A wider search can still find lower ones. A sputtered or ALD film isn't made so, and its structure may differ.", "known_errors": "Against PySCF's r²SCAN with all electrons in 11 small molecules, the gradients at In, Ga and Zn were on average 10 to 12% too small with the usual potentials, and 2 to 4% with semicore ones, which free the next s and p shells. With either they were about 4% too small at O, and 3% too large at H. In four cells of amorphous InGaZnO₄, semicore potentials raised In's by 10%, Ga's by 9% and Zn's by 4%. No value here is corrected for that. In five defects' cells with the usual potentials, a cutoff of 600 eV or four k-points moved an element's in r²SCAN by under 1% on average. No larger cell was tried, and no second code has repeated a film.", "lab_check": "Against seven measured couplings of Zn, Ga and O in crystalline oxides and hydroxides, r²SCAN's median miss was 20%, which misses our bar of 15%, LAK's 20% and HSE06's 18%. r²SCAN's were 20 to 26% too small at three Ga, 43% at the one Zn, and up to 17% too large at three O. With semicore potentials, which we tried afterwards, its median miss was 18%. We found none at In or H, or in a film.", "series": "Quadrupole couplings: added H atoms in amorphous InGaZnO₄", "cell": {"name": "cell 8, site 155", "atoms_with_no_defect": "In24 Ga24 Zn24 O96", "side_Å": 12.92, "film's_density_g/cm³": 5.84}, "charge": "−1", "hydrogen_is": "H on metal", "atoms_within_4_Å_of_the_defect_or_described_below,_by_their_numbers_in_this_cell,_xyz_in_Å": "H 168: 0.00 0.00 0.00; Zn 65: -1.05 1.41 -0.05; In 10: 0.24 -0.89 1.60; O 155: -0.35 1.02 -2.11; In 23: 1.17 -0.36 -2.33; O 104: -1.11 1.41 1.97; O 112: 1.56 0.67 2.13; O 91: -0.21 -2.75 0.41; O 154: 2.32 -1.36 -1.00; O 108: -2.85 0.47 -0.14; O 161: -1.05 -1.75 -2.40; In 8: -2.36 -0.07 -2.12; Ga 41: 2.26 2.10 1.18; O 142: -1.62 -1.46 2.54; O 89: 1.83 2.87 -0.45; O 90: 2.11 -2.01 1.88; O 96: -1.62 3.22 -0.55; In 18: -2.89 0.40 2.21; In 15: 1.94 -3.20 -0.01; Zn 71: 0.16 2.06 3.21; Zn 67: 0.13 3.75 -1.17; In 12: -1.34 -3.51 -1.38", "about_this_form": ["This form came from a search for H on metal, which usually isn't the lowest at this charge: in r²SCAN a hydroxyl beside a metal–metal bond is often lower.", "The film doesn't go back once this defect is undone, so its changes include a lasting rearrangement."], "nuclei": [{"nucleus": "²H of atom 168", "is": "an H on metal", "neighbours_(and_how_many_O_each_metal_has)": "Zn at 1.75 Å (4 O), In at 1.85 Å (4 O); nearest O at 2.37 and 2.67 Å", "C_Q_MHz": {"r²SCAN": 0.048, "LAK": 0.049, "HSE06": 0.049}, "η": {"r²SCAN": 0.66, "LAK": 0.67, "HSE06": 0.66}}, {"nucleus": "¹⁷O of atom 90", "is": "the most changed O within 4 Å", "neighbours_(and_how_many_O_each_metal_has)": "In at 2.16 Å (6 O), In at 2.19 Å (6 O), In at 2.20 Å (4 O), In at 2.24 Å (6 O)", "from_the_defect_Å": 3.47, "in_the_perfect_film": "In at 2.09 Å (5 O), In at 2.17 Å (6 O), In at 2.20 Å (6 O), In at 2.32 Å (6 O)", "moved_from_there_Å": 0.18, "in_the_perfect_film_in_r²SCAN": {"C_Q_MHz": -2.0, "η": 0.67}, "C_Q_MHz": {"r²SCAN": -1.09, "LAK": -0.98, "HSE06": -1.21}, "η": {"r²SCAN": 0.36, "LAK": 0.39, "HSE06": 0.31}}, {"nucleus": "⁶⁷Zn of atom 65", "is": "the nearest metal to an H on metal", "neighbours": "O at 1.97, 2.02, 2.03 and 2.21 Å; H at 1.75 Å; nearest metal Zn at 2.85 Å", "from_the_defect_Å": 1.75, "in_the_perfect_film": "O at 1.97, 2.04, 2.06, 2.16 and 2.17 Å; nearest metal Zn at 2.86 Å", "moved_from_there_Å": 0.16, "in_the_perfect_film_in_r²SCAN": {"C_Q_MHz": -14.7, "η": 0.72}, "C_Q_MHz": {"r²SCAN": 14.3, "LAK": 15.0, "HSE06": 14.9}, "η": {"r²SCAN": 0.95, "LAK": 0.95, "HSE06": 0.95}}], "other_atoms_within_4_Å": {"columns": "the atom (and its neighbours), its distance from the defect in Å, C_Q in MHz in the perfect film in r²SCAN, the same here in r²SCAN, LAK and HSE06, and η here in r²SCAN", "rows": ["In 10 (4 O and 1 H, was 6 O) 1.85 206 148 149 156 0.85", "O 155 (In3Zn) 2.37 -3.03 -3.28 -3.14 -3.37 0.61", "In 23 (5 O, was 4 O) 2.63 -340 -260 -260 -277 0.47", "O 104 (InZn2, was In2Zn2) 2.67 -2.57 4.24 3.95 4.33 0.44", "O 112 (In2GaZn, was InGaZn) 2.72 3.48 -2.42 -2.31 2.54 0.96", "O 91 (In4) 2.79 2.69 3.02 2.79 3.25 0.50", "O 154 (In2Zn) 2.87 5.11 3.97 3.64 4.20 0.77", "O 108 (In2Zn2) 2.89 3.76 3.48 3.19 3.72 0.94", "O 161 (In3Ga, was In2Ga) 3.15 2.89 2.63 2.43 2.82 0.60", "In 8 (6 O) 3.17 140 152 150 161 0.62", "Ga 41 (4 O) 3.30 11.1 22.0 22.0 23.0 0.49", "O 142 (In4) 3.35 -1.22 1.56 1.43 1.68 0.94", "O 89 (GaZn3) 3.43 -2.44 -3.32 -3.16 -3.44 0.32", "O 96 (Zn4) 3.64 3.42 3.04 2.84 3.16 0.39", "In 18 (6 O) 3.66 -291 -319 -318 -338 0.54", "In 15 (6 O) 3.74 -294 -216 -215 -230 0.28", "Zn 71 (5 O, was 4 O) 3.82 25.3 -22.8 -23.2 -23.8 0.53", "Zn 67 (4 O) 3.93 -14.0 -14.0 -14.3 -14.6 0.56", "In 12 (6 O) 4.00 -240 -193 -192 -202 0.55"]}, "run_times": ["r²SCAN ground state, with core levels and field gradients, in VASP, 2 runs (168 to 169 atoms): 470 to 492 s each on 16 vCPUs (AMD EPYC).", "LAK ground state, with core levels and field gradients, in VASP (169 atoms): 621 s on 16 vCPUs (AMD EPYC).", "HSE06 ground state, with core levels and field gradients, in VASP (169 atoms): 2,425 s on 16 vCPUs (Intel Xeon)."]}